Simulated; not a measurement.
{"material": "amorphous Si₇₉Sr₂₁ oxide", "family": "silicate glasses and oxynitrides", "design": {"base": "Si", "second": "Sr", "second_percent": 21, "third": null, "third_percent": 0, "fourth": null, "fourth_percent": 0, "nitrogen": 0}, "nominal_atomic_percent": {"O": 64.16, "Si": 28.32, "Sr": 7.53}, "method": "One cell of this glass, which learned potentials quenched from the melt and DFT then relaxed. One cell's values scatter about the glass's. Springs kept the hot anions from pairing. So fast a quench leaves more disorder than a real glass has, and the composition may really crystallise or unmix. VASP then calculated the cells in r²SCAN+rVV10 at one k-point, without spin. A cell counts as relaxed if no force is over 0.15 eV/Å. A learned potential proposes how the ions follow a strain or a field, and directions in which it slides are pinned. That can leave one cell's modulus a fifth too high. The moduli are Voigt's averages, an upper bound. Neighbours are counted within 1.32 times the cation's usual distance to its three nearest anions, and their means are over the cations. The mean bond length averages each kind of bond's median. The formation energy is from the elements' crystals and molecules, whose runs had their own cutoff and k-meshes, with no correction. The electrons' responses are plain r²SCAN's. The spectrum is of independent electrons on a finer mesh, with the empty bands raised by HSE06's shift. Tauc's line is fitted where α is 30,000 to 200,000 per cm, and no gap is given where it ends well below the cells' lowest transitions. The index is at 633 nm, from ε∞ in a finite field, with that spectrum's dispersion.", "check_against_measurements": {"summary": "Against measurements on dense films and bulk glasses of oxides and oxynitrides, this method's mean error, and its root-mean-square error in a change, were: density 1% low and 5% (45 cases); Young's modulus 18% low and 21% (29 cases); index 1% high and 3% (34 cases); dielectric constant κ 3% low and 37% (76 cases); Tauc gap 13% low and 23% (31 cases, and 1 with no value). Over amorphous materials of all sorts, they were 1% high and 2% for 50 bond lengths, and 1% high and 13% for 53 coordination numbers. No formation energy or thermal conductivity was compared.", "properties": {"density": {"bar": "met", "least_change_taken_as_resolved": "12%"}, "Young's modulus": {"bar": "missed, with an error in a change of 21% (23% among films), against a bar of 11% and 64% for predicting no change", "least_change_taken_as_resolved": "26%"}, "refractive index": {"bar": "missed, with an error in a change of 4.1% among films, against a bar of 3.5% and 19% for predicting no change", "least_change_taken_as_resolved": "7%"}, "dielectric constant κ": {"bar": "missed, with an error in a change of 37% (45% among films), against a bar of 15% and 90% for predicting no change", "least_change_taken_as_resolved": "57%"}, "Tauc gap": {"bar": "missed, with an error in a change of 23%, against a bar of 9% and 39% for predicting no change", "least_change_taken_as_resolved": "26%"}, "mean bond length": {"bar": "missed, with an error in a change of 2.7% among films, against a bar of 2% and 22% for predicting no change", "least_change_taken_as_resolved": "4%"}, "mean coordination number": {"bar": "missed, with an error in a change of 13% (15% among films), against a bar of 10% and 69% for predicting no change", "least_change_taken_as_resolved": "17%"}}}, "atoms_in_the_cell": {"O": 64, "Si": 28, "Sr": 8}, "density_g_per_cm3": 2.744, "youngs_modulus_gpa": 55.071, "mean_coordination": 4.5, "mean_bond_length_angstrom": 1.907, "formation_energy_ev_per_atom": -3.067, "static_dielectric_constant": 5.596, "refractive_index": 1.526, "tauc_gap_ev": 6.614, "bulk_modulus_gpa": 40.314, "shear_modulus_gpa": 21.642, "electronic_dielectric_constant": 2.3, "hse06_gap_between_levels_at_gamma_ev": 5.428, "failures": [], "structure_from_the_learned_potential": {"cubic_cell_side_angstrom": 11.516, "positions_angstrom": {"O": [[0.773, 7.888, 4.931], [2.955, 6.986, 9.606], [5.472, 5.074, 6.838], [0.467, 0.511, 9.511], [10.814, 6.011, 9.912], [3.074, 6.651, 5.674], [9.514, 10.591, 7.24], [5.967, 0.224, 7.789], [3.655, 0.522, 6.773], [2.402, 11.495, 11.131], [5.679, 1.308, 5.337], [5.273, 4.03, 1.288], [4.569, 9.971, 10.601], [1.695, 9.676, 9.331], [10.769, 1.387, 7.27], [3.199, 8.993, 4.473], [10.504, 9.423, 2.029], [6.421, 7.646, 8.84], [8.785, 8.353, 8.237], [6.631, 10.414, 1.845], [4.209, 1.043, 9.745], [0.102, 10.266, 11.434], [11.039, 2.593, 0.877], [1.527, 4.631, 9.624], [8.701, 1.079, 8.74], [7.584, 2.897, 4.416], [3.696, 3.221, 6.839], [2.345, 8.732, 6.928], [5.222, 10.212, 5.702], [10.22, 7.214, 3.398], [2.569, 3.243, 1.558], [4.662, 0.475, 0.823], [4.059, 4.66, 9.032], [9.376, 4.681, 0.117], [8.523, 1.21, 6.062], [6.651, 0.991, 10.208], [8.199, 5.789, 7.77], [8.806, 2.148, 11.164], [5.177, 3.501, 3.859], [1.728, 1.931, 7.719], [5.747, 2.782, 8.387], [3.884, 5.398, 2.613], [10.86, 3.378, 9.905], [8.646, 11.054, 11.023], [11.329, 8.698, 7.765], [6.265, 1.306, 2.763], [4.462, 10.937, 3.244], [8.136, 8.372, 2.307], [0.586, 4.14, 4.974], [10.397, 6.051, 5.673], [8.351, 6.846, 10.297], [9.609, 3.62, 5.748], [6.637, 5.659, 3.29], [0.99, 10.955, 7.163], [1.709, 8.987, 1.589], [9.784, 8.517, 5.679], [2.351, 2.004, 5.003], [11.357, 4.6, 7.578], [0.49, 11.466, 2.189], [9.977, 7.148, 0.761], [5.814, 8.075, 1.003], [3.238, 5.246, 11.496], [5.767, 8.683, 3.649], [9.908, 1.7, 3.789]], "Si": [[2.932, 5.444, 9.892], [9.032, 2.3, 4.949], [2.821, 1.885, 6.489], [3.648, 4.371, 1.296], [9.618, 6.176, 11.033], [5.484, 0.028, 2.132], [6.146, 2.22, 4.098], [5.17, 0.174, 6.371], [9.821, 9.014, 7.232], [4.824, 3.97, 7.758], [10.962, 4.544, 5.978], [10.016, 3.219, 11.337], [11.459, 4.72, 9.167], [5.482, 4.773, 2.769], [5.644, 1.295, 8.995], [1.215, 9.477, 7.79], [7.891, 7.014, 8.684], [8.274, 0.878, 10.286], [1.142, 10.787, 10.368], [4.048, 11.417, 10.937], [6.562, 8.755, 2.212], [10.731, 7.432, 4.911], [2.317, 8.006, 5.424], [0.598, 0.818, 7.9], [9.321, 0.656, 7.334], [0.506, 9.998, 1.548], [9.701, 8.019, 2.097], [4.635, 9.68, 4.26]], "Sr": [[3.466, 8.04, 0.331], [6.932, 9.262, 10.598], [0.77, 2.119, 3.214], [9.596, 0.381, 1.695], [4.445, 7.258, 7.692], [1.577, 2.426, 11.02], [7.584, 5.319, 5.558], [2.944, 4.497, 4.786]]}}, "structure_relaxed_by_dft": {"cubic_cell_side_angstrom": 11.497, "positions_angstrom": {"O": [[0.759, 7.893, 4.913], [2.94, 6.984, 9.574], [5.482, 5.073, 6.806], [0.449, 0.511, 9.503], [10.807, 6.004, 9.889], [3.038, 6.618, 5.68], [9.496, 10.579, 7.24], [5.964, 0.217, 7.79], [3.648, 0.519, 6.781], [2.387, 11.477, 11.118], [5.664, 1.308, 5.335], [5.29, 4.03, 1.278], [4.556, 9.957, 10.579], [1.68, 9.658, 9.322], [10.744, 1.402, 7.262], [3.2, 8.959, 4.463], [10.502, 9.407, 2.054], [6.401, 7.619, 8.834], [8.757, 8.331, 8.213], [6.606, 10.384, 1.826], [4.192, 1.055, 9.731], [0.083, 10.245, 11.428], [11.037, 2.59, 0.875], [1.53, 4.617, 9.596], [8.682, 1.082, 8.742], [7.569, 2.901, 4.409], [3.703, 3.216, 6.817], [2.339, 8.724, 6.912], [5.218, 10.187, 5.702], [10.186, 7.187, 3.392], [2.587, 3.229, 1.554], [4.64, 0.484, 0.826], [4.061, 4.666, 8.994], [9.373, 4.68, 0.127], [8.496, 1.214, 6.062], [6.633, 1.003, 10.212], [8.198, 5.756, 7.778], [8.793, 2.142, 11.163], [5.168, 3.501, 3.848], [1.726, 1.94, 7.715], [5.752, 2.783, 8.369], [3.888, 5.399, 2.599], [10.839, 3.369, 9.887], [8.622, 11.021, 11.017], [11.305, 8.679, 7.743], [6.26, 1.298, 2.763], [4.456, 10.907, 3.24], [8.126, 8.356, 2.257], [0.583, 4.144, 4.949], [10.38, 6.05, 5.676], [8.343, 6.842, 10.294], [9.592, 3.617, 5.738], [6.634, 5.674, 3.285], [0.982, 10.945, 7.153], [1.725, 8.985, 1.587], [9.753, 8.519, 5.657], [2.346, 1.996, 4.993], [11.343, 4.583, 7.559], [0.496, 11.464, 2.187], [10.013, 7.144, 0.754], [5.783, 8.039, 1.0], [3.248, 5.228, 11.459], [5.778, 8.666, 3.651], [9.885, 1.693, 3.783]], "Si": [[2.931, 5.437, 9.86], [9.011, 2.299, 4.944], [2.817, 1.883, 6.482], [3.661, 4.364, 1.284], [9.617, 6.174, 11.017], [5.471, 0.026, 2.126], [6.132, 2.219, 4.096], [5.163, 0.169, 6.372], [9.796, 9.001, 7.218], [4.832, 3.968, 7.729], [10.945, 4.54, 5.964], [10.003, 3.214, 11.325], [11.442, 4.706, 9.146], [5.485, 4.778, 2.76], [5.636, 1.302, 8.989], [1.209, 9.465, 7.778], [7.875, 6.991, 8.68], [8.255, 0.873, 10.285], [1.123, 10.766, 10.36], [4.031, 11.404, 10.92], [6.546, 8.725, 2.198], [10.701, 7.426, 4.9], [2.302, 7.986, 5.415], [0.591, 0.828, 7.893], [9.298, 0.663, 7.334], [0.514, 9.99, 1.558], [9.696, 8.006, 2.087], [4.633, 9.652, 4.259]], "Sr": [[3.451, 8.024, 0.31], [6.915, 9.234, 10.593], [0.762, 2.133, 3.205], [9.583, 0.369, 1.702], [4.437, 7.239, 7.67], [1.584, 2.42, 11.008], [7.585, 5.32, 5.552], [2.939, 4.481, 4.76]]}}, "run_times": ["melt and quench on the learned potential PET-MAD-S 1.6 (with VASP's single points, to correct its pressure), 4 runs (98 to 100 atoms): 6,036 to 11,484 s each on 4 vCPUs (AMD EPYC, Intel Xeon).", "r²SCAN+rVV10 relaxation in VASP, 6 runs (98 to 100 atoms): 218 to 682 s each on 16 vCPUs (AMD EPYC, Intel Xeon).", "r²SCAN response to a field in VASP, 4 runs (98 to 100 atoms): 989 to 2,198 s each on 16 vCPUs (AMD EPYC, Intel Xeon).", "r²SCAN response to a field in VASP (again, by damped steps, as the Born charges had missed their sum rule), 2 runs (98 to 100 atoms): 2,318 to 2,405 s each on 16 vCPUs (AMD EPYC).", "r²SCAN+rVV10 force constants in VASP, 4 runs (98 to 100 atoms): 429 to 1,066 s each on 16 vCPUs (AMD EPYC, Intel Xeon).", "r²SCAN+rVV10 elastic constants in VASP, 6 runs (98 to 100 atoms): 647 to 1,234 s each on 16 vCPUs (AMD EPYC, Intel Xeon).", "HSE06 levels in VASP, 4 runs (98 to 100 atoms): 164 to 290 s each on 16 vCPUs (AMD EPYC, Intel Xeon).", "r²SCAN optical spectrum in VASP, 4 runs (98 to 100 atoms): 435 to 725 s each on 16 vCPUs (AMD EPYC).", "melt and quench on the learned potential PET-MAD-S 1.6, 2 runs (100 atoms): 4,538 to 4,678 s each on 4 vCPUs (Intel Xeon)."]}